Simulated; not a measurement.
{"formula": "ZnFeAlO4", "space_group": "Imma", "property": "refractive index and optical absorption", "method": {"name": "r²SCAN+U by independent particles, moved to HSE06's gap, without excitons, local fields, phonons or spin–orbit coupling", "program": "dft", "known_error": "We have no test on magnets, and in our tests on 54 other crystals with direct gaps over 1.2 eV, it missed the refractive index measured below the gap by 3% on average."}, "notes": ["In a magnet one shift for all transitions is crude, and those within an ion's own shell, which colour many such crystals, are missing.", "The onsets share the error of HSE06's gap. In our tests on 44 magnetic insulators of 3d metals, HSE06 missed the measured gap, mostly an edge of absorption, by 0.7 eV on average, and was usually too wide.", "The remaining notes are on the crystal's structure and ground state.", "In our tests on oxides, the gap in r²SCAN with a U missed measured ones by 0.5 eV on average, and was about as often too wide as too narrow.", "r²SCAN+U can choose the wrong magnetic order, or give one to a crystal that really has none."], "values": {"refractive_index_at_long_wavelengths": 1.96, "electronic_permittivity": 3.85, "refractive_index_at_589_nm": 2.02, "refractive_index_at_589_nm_by_polarisation": {"along a": 2.05, "along b": 1.98, "along c": 2.02}, "birefringence_at_long_wavelengths": 0.056, "birefringence_at_589_nm": 0.065, "abbe_number": 23, "onset_of_direct_absorption_at_1_per_μm_eV": 3.43, "onset_above_band_gap_eV": 0.42, "onset_of_direct_absorption_at_10_per_μm_eV": 4.66, "direct_absorption_at_589_nm_per_μm": 0, "efficiency_of_an_ideal_solar_cell_0.5_μm_thick_by_direct_absorption_percent": 1.1}, "structure": {"cell": {"a": 5.88, "b": 5.791, "c": 8.305}, "sites": [["Zn", "4e", 0, 0.25, 0.6242], ["Fe", "4c", 0.25, 0.25, 0.25], ["Al", "4a", 0, 0, 0], ["O", "8h", 0, 0.0149, 0.2297], ["O", "8i", 0.2182, 0.25, 0.0064]], "relaxed_in": "r²SCAN+U (U = 2.5 eV on Fe)", "starting_structure": "a guess, made by putting other elements into another crystal's structure, and relaxing or resizing it with learned potentials"}, "ground_state": {"method": "r²SCAN+U", "program": "dft", "energy_above_hull_meV_per_atom": 13, "magnetic_order": "antiferromagnetic"}, "notes_on_the_results": {"notes": ["Every transition is moved up by 1.00 eV, which makes the least direct gap 3.03 eV, as in HSE06. The band gap in HSE06 is 3.01 eV, and without phonons nothing is absorbed between the two.", "The transition across r²SCAN+U's least direct gap is forbidden or nearly so: its Kane energy 2|p|²/m is under 0.01 eV. The first transition at that point whose mean Kane energy is 1 eV or more lies 2.05 eV higher.", "Direct absorption that is under 1 per μm, but can still matter in a thick piece, begins at the least direct gap of 3.03 eV.", "Some polarisation reaches 1 per μm at 3.40 eV, and at 3.80 eV all of them do, a spread of 0.40 eV. By axis, it is first reached at 3.40 eV along a, 3.69 eV along b and 3.45 eV along c. In between, the strongest absorption falls back to 0.83 per μm, at 3.61 eV.", "Up to 10 eV, the mean ε₂, smoothed, has peaks of 0.76 at 4.1 eV, 3.2 at 5.0 eV and 4.1 at 5.9 eV.", "Sunlight (AM1.5G) offers 1.8 mA/cm² above the band gap of 3.01 eV, of which a film 500 nm thick on a mirror, with no reflection at its front, absorbs 0.5. With only the radiative loss of a perfect absorber with that gap, a film's efficiency would be 1.1%."]}, "run_times": {"this_property": ["HSE06 single point with band energies (28 atoms, 24 k-points, bands at 4 k-points, spin-polarised): 52 s on 16 vCPUs (AMD EPYC).", "r²SCAN+U single point with independent-particle optics, 2 runs (28 atoms, 150 k-points, spin-polarised): 41 s (1 k-point for the optics, 57 empty bands) and 21 min (89 empty bands) on 16 vCPUs (AMD EPYC).", "Together these used 6.1 vCPU-hours."]}}